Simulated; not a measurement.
{"fragment": "H", "formula": "H", "covered_by": "H*, 12 in the cell, or 9.7 a nm²", "face": "tetragonal MoSi₂(112)", "about": "Part of a network of reactions for the thermal atomic layer deposition of MoSi2 on itself. The slab was cut from the crystal at rev-vdW-DF2's lattice (a = 3.215, c = 7.867 Å), and is 8.3 Å thick, with its lowest 57% of atoms held and Si outermost. In rev-vdW-DF2 it had the lowest surface energy of 19 endings of 9 low-index faces that aren't polar, each in its smallest cell, at chemical potentials midway between those of the film's equilibria with its two neighbouring solids. In rev-vdW-DF2's tests of this slab with Cl, CO and an adatom, a finer k-mesh than the energies' moved an energy of adsorption by up to 0.02 eV (1.8%), a wider cell (where the site was the same) by 0.03 eV (2.3%), and more held layers by 0.09 eV (7.4%), where the percentages are of those energies' mean size. Its outer atoms shift off their symmetric places, in patterns that lie within 0.02 eV a cell of one another. The film is taken to be this form of the crystal, though it may grow in another, or be amorphous.", "method": "Plane-wave PAW DFT in our DFT code. rev-vdW-DF2 made the structures and vibrations, from starts that learned potentials proposed, and r²SCAN+rVV10, optB88-vdW and RPBE are single points on those structures. optB88-vdW is close kin to rev-vdW-DF2, so their agreement shows little. RPBE has no dispersion, so it binds large fragments too weakly, to the slab and to each other. A star marks what is adsorbed. Energies are electronic, with no zero-point energy unless they say so. PET-MAD ran with D3 dispersion. The slab is Mo24Si60, with its lowest 48 atoms held, in a cell of 1.24 nm² by 22.5 Å, with a dipole correction. Its k-mesh is 2×2 shifted for structures and 3×3 for energies, which are extrapolated from a Gaussian smearing of 0.2 eV. Each energy had a search for lower electronic states. rev-vdW-DF2's also tested for a magnet, and the other methods have spin only where it found one. In a bond or a structure the slab's atoms are marked (s) and the layer's (l), and z is from the slab's highest atom under the layer alone. Atoms count as bonded within 1.22 times the sum of their covalent radii plus 0.1 Å, and hollows of different stacking aren't told apart. Wavenumbers are with the slab held still, so by the reduced mass the stretch of a bond to one of its atoms is too low, by up to about half where that atom is much the lighter. The layer is held still too, so the stretch of a heavy atom's bond to one of its light atoms can be several times too low. The layer's copies are spectators, and whatever the equation names is added to them. Every structure has that same count, which stay whole on the slab but are arranged anew, and its energy is taken against the layer alone, as its own search arranged it, which needn't be the lowest way. What is added can squeeze the spectators into the rest of a small cell, which can cost more than on a wide face at this coverage. Only a metal atom that is added, bare or in a complex, may bond to spectators, and not if one of its ligands is their like. Any other bond to one counts as another species, and so as another step. Whether such a layer would form, or last at a process's temperature, isn't tested here.", "the_layer_alone_in_rev-vdW-DF2": {"copies_by_their_bonds": {"H to 1 Si": 6, "H to 1 Mo and 1 Si": 6}}, "known_errors": ["Against 9 binding energies of H, O and small molecules on Ru, Rh and Ir, derived from measurements, the mean absolute error was 0.33 eV (29% of the mean size) in rev-vdW-DF2, 0.49 (43%) in r²SCAN+rVV10, 0.33 (29%) in optB88-vdW and 0.29 (25%) in RPBE. In rev-vdW-DF2, all of them were too strong. RPBE's error is mostly that of NH₃ and two alkanes, which it binds too weakly or not at all. In rev-vdW-DF2, 7 differences between them of over 0.2 eV (0.61 on average) were 25% off, and 100% had the right sign. So rev-vdW-DF2 missed our pass mark (0.2 eV and 25%, with differences under 50% off and 85% right in sign). Trends between faces are barely tested. No measured case had a halogen, a precursor or a large ligand, or was on Mo or a compound.", "That check is of clean faces. Among spectators only two values were checked, water's binding among O on Ru and CO's barrier to burning among O on Rh (with 0.44 of a layer, against the measured 0.5), and the mean absolute error was 0.18 eV (20% of the mean size) in rev-vdW-DF2, 0.33 (37%) in r²SCAN+rVV10, 0.18 (21%) in optB88-vdW and 0.27 (30%) in RPBE. These are too few for a pass.", "A lower arrangement may exist. A fragment that is no step's reactant has seldom had such a start.", "Of 161 random states and tops on covered faces, a search twice as long from another seed found one lower by over 0.1 eV for 29 (18%), by 1.12 eV at most, and only a higher one for 25. It found one for 1 of the 2 that had none.", "In 14 random cases with no spin in the narrower cells, VASP's r²SCAN+rVV10 gave the saddles' heights over their two ends within 0.008 eV of this program's on average (1.0% of their mean size), and 0.04 eV at worst."], "search": "The learned potential PET-MAD relaxed 68 starts, and then 32 changes to the lowest. Some were set aside, as a spectator rose out of contact with the slab (12 starts). Another learned potential relaxed the lowest again. DFT relaxed 5 of the proposed structures.", "reaction": "0.5 H2(g) → H*", "its_energy_eV": {"covered": {"rev-vdW-DF2": 0.01, "r²SCAN+rVV10": -0.05, "optB88-vdW": 0.02, "RPBE": 0.16, "range": "0.21 eV, of values near zero (0.07 eV without RPBE)", "signs": "differ, but only by RPBE's"}, "clean": {"rev-vdW-DF2": -0.52, "r²SCAN+rVV10": -0.62, "optB88-vdW": -0.54, "RPBE": -0.47}}, "rise_from_the_clean_face_eV": {"rev-vdW-DF2": 0.53, "r²SCAN+rVV10": 0.57, "optB88-vdW": 0.56, "RPBE": 0.63, "range": "0.10 eV, 17% of their mean size (0.04 eV without RPBE)", "signs": "agree"}, "in_rev-vdW-DF2": {"bonded": "H to 1 Si", "bonded_on_the_clean_face": "H to 1 Si", "bonds_to_the_slab_Å": {"H1–Si(s)": [1.56]}, "bader_charge_e": -0.62, "work_function_eV": {"the_layer_alone": 4.74, "with_it": 4.59}, "wavenumbers_cm-1": "333 655 1782", "to_the_nearest_spectators_Å": ["H1–H(l) 2.64", "H1–H(l) 2.84", "H1–H(l) 3.00"], "structure_Å": "H1 0.00 0.00 0.01; Si(s) -1.00 -1.02 -0.62; H(l) -0.23 2.60 0.38; H(l) 2.78 -0.41 0.41; H(l) 1.69 -1.97 1.50"}, "notes_on_the_results": {"doubts": ["H*, with the layer, moves an atom of the slab by about 0.82 Å, so it doesn't simply lie on the face as that was cut."]}, "run_times": ["a search for a fragment's layers with the learned potential PET-MAD (113 atoms): 2,880 s on 16 vCPUs (AMD EPYC).", "anneals by molecular dynamics, and relaxations with a learned potential, and not DFT (96 atoms): 117 s on one shared H100.", "relaxations with a learned potential, and not DFT, 2 runs (96 to 97 atoms): 1 to 2 s each on one shared H100.", "rev-vdW-DF2 relaxation of a slab in our DFT code, 10 runs (96 to 97 atoms): 44 to 269 s each on 16 vCPUs (AMD EPYC, Intel Xeon).", "rev-vdW-DF2 single point on a slab in our DFT code, with a search for lower electronic states, 4 runs (96 to 97 atoms): 51 to 575 s each on 16 vCPUs (AMD EPYC, Intel Xeon).", "a search for a fragment's poses with the learned potential PET-MAD (85 atoms): 53 s on 16 vCPUs (AMD EPYC).", "a search for a fragment's poses among spectators with the learned potential PET-MAD (97 atoms): 311 s on 16 vCPUs (AMD EPYC).", "r²SCAN+rVV10 single point on a slab in our DFT code, with a search for lower electronic states, 2 runs (96 to 97 atoms): 171 to 222 s each on 16 vCPUs (Intel Xeon).", "optB88-vdW single point on a slab in our DFT code, with a search for lower electronic states, 2 runs (96 to 97 atoms): 24 to 101 s each on 16 vCPUs (AMD EPYC).", "RPBE single point on a slab in our DFT code, with a search for lower electronic states, 2 runs (96 to 97 atoms): 35 to 52 s each on 16 vCPUs (AMD EPYC, Intel Xeon).", "rev-vdW-DF2 force constants of an adsorbate by finite differences in our DFT code (97 atoms): 68 s on 16 vCPUs (AMD EPYC)."]}